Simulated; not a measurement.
{"property": "hyperfine couplings of a paramagnetic defect, as ESR and ENDOR would see them", "host": "wurtzite AlN", "formula": "AlN", "defect": "S on a site of N next to Sc on a site of Al", "symbol": "S_N–Sc_Al", "charge": 0, "spin_S": "1/2", "method": "Every coupling is calculated by DFT, and not measured, in the plane-wave PAW program VASP 6.6.1 (a patched build), with the tensors as in Szász, Hornos, Marsman and Gali (Phys. Rev. B 88, 075202). Each is under its method's name: the screened hybrid HSE06; DD-PBE0, an unscreened hybrid with a share of 1/ε∞ = 0.236 of exact exchange (with ε∞ from r²SCAN in our DFT code); the meta-GGA r²SCAN; or the GGA PBEsol. With less exact exchange a trapped carrier tends to spread further. The cell has 160 sites, on r²SCAN's lattice from our DFT code, with the Γ point alone, a cutoff of 400 eV and the PAW files Al_GW, N, S_GW and Sc_sv. The starting structure and the spin came from an earlier search over sites, shapes and spins, in r²SCAN and HSE06 in our DFT code. HSE06 relaxed it at that spin, aiming at forces under 0.05 eV/Å. Each method was then made self-consistent at that one structure and spin, from HSE06's orbitals. To show the one k-point's error, which is probably smaller in the hybrids, PBEsol was also run on a 2×2×2 Monkhorst–Pack mesh. The contact term includes VASP's perturbative term for the core's polarisation at N and Sc, which VASP finds with a GGA's potential in every method. It leaves out the frozen core's polarisation at Al and S. The calculation is scalar-relativistic, with no spin–orbit coupling, and so has no g shift and no orbital term. It has no vibrations either. Nuclear spins, moments and abundances are from EasySpin's table, after Stone (IAEA INDC(NDS)-0658 and 0650).", "lab_check": "Couplings of a host's own d metal, or of a guest like it, with spin in its d shell are hardly checked, and may be as poor as those of other transition metals. For transition-metal guests' own nuclei, the method missed its check against 28 measured couplings: HSE06's median error in a coupling's size was 39%, with 8 within 30%. DD-PBE0's was 39%, r²SCAN's 51% and PBEsol's 48%. Even the 16 d³ and d⁵ ions of V to Fe, which have little orbital moment, were all too small in size in HSE06, by 30 to 57%. The 5 d⁷ and d⁸ ions of Co, Ni and Cu, whose orbital term is left out, were all too large, by 15 to 216%. For nuclei other than transition-metal guests' own, the method passed its check against 73 measured couplings of 45 centres: HSE06's median error in a coupling's size was 7%, with 65 within 30%. DD-PBE0's was 7%, r²SCAN's 10% and PBEsol's 19%. HSE06's median error in 16 measured quadrupole couplings' sizes was 8%, and 58 of 71 centres had the point group of their source's model. Signs weren't checked, and many of the measured values were read from abstracts or from others' tables. Another 8 measured centres have no finished calculation.", "known_error": "In tests in HSE06 on a few centres, the largest coupling of the atom with the most spin changed by up to 7% in a cell twice as large (5 centres, in SiC, AlN, Si₃N₄ and HfO₂), by up to 3% with a higher cutoff and finer grids (9 centres), and by under 1% when relaxed further (10). In the first two of those tests, weaker couplings changed by up to 11% and 6%. All of those were at the Γ point. For five more centres in smaller cells of InGaZnO₄, In₂O₃ and ZnO, three of them at a mean-value point, the higher cutoff and finer grids changed none by over 4%. In narrower gaps the spin reaches further, and the errors are larger: for Se⁺ in Si, in PBEsol, 512 sites on a mesh changed the nearest Si's coupling by about 20%, and a weaker one by over a factor of two. Each PAW file was tested on a few small radicals or free ions, against all-electron X2C in PySCF in the same functional, with the coupling's operator by our own code. Each isotope below has VASP's error in a for the worst test with s-like spin, and for the worst with pure p or d spin, whose a comes from polarisation alone, where there was such a test. Those errors are percentages of the all-electron HSE06 value, and a positive one lies on the side away from zero. With p or d spin, much of r²SCAN's and PBEsol's difference from HSE06 in a is this error in the core's treatment, so b and the atoms' spins compare the functionals more fairly. The field gradients weren't tested in that way. Quadrupole couplings of B, Zn, Ga, Ge and In may be somewhat off. Searching 61 defects again, with three times the random moves, found a lower state at 7 of their 183 stable charges (4%).", "definitions": "Couplings are for H = S·A·I, with the state's whole spin S, and include the sign of the isotope's magnetic moment. The isotropic part a is the contact term. The axial part b is half of the dipolar principal value of largest size, so an axial tensor has a + 2b along its axis and a − b across it. At g = 2, 28.0 MHz splits a line by 1 mT. Vzz is the electric field gradient's principal value of largest size, and η is |Vxx − Vyy|/|Vzz|. In the methods other than HSE06, b and Vzz are from the principal values whose axes lie nearest to HSE06's. An atom's spin is the net spin, in electrons, of all the space that is nearer to it than to any other atom, so a vacancy's is shared among its neighbours. The parts by angular momentum are those within its PAW sphere, which misses much of a diffuse orbital and can take in some of a neighbour's. Places are in Å from the defect's middle. They and the axes are in the Cartesian frame of the primitive cell below. A small v is a vacancy.", "notes": ["Spin lies in the d shell of Sc. Except in high-spin d⁵ and octahedral d³, the missing orbital term can change its couplings by up to a factor of three, or even their sign.", "The quadrupole coupling of Al may be somewhat too small, through its PAW file."], "structure_in_HSE06": {"in_words": "One Sc lies 0.55 Å from a 4-fold site of Al, with 4 N at 2.05 to 2.46 Å and 1 S at 2.39 Å. One S lies on a 4-fold site of N, with 3 Al at 2.19 Å and 1 Sc at 2.39 Å. Those two atoms are 2.39 Å apart.", "atoms_as_element_x_y_z_spin": ["Sc 0.00 0.05 -1.20 0.54", "S 0.00 -0.05 1.20 0.08", "N -1.81 0.98 -1.38 0.01", "N 1.82 0.98 -1.38 0.01", "N 0.00 -2.09 -1.34 0.03", "Al 1.78 0.99 1.93 0.01", "Al -1.78 0.99 1.93 0.01", "Al 0.00 -2.11 1.93 0.02", "N 0.00 -0.04 -3.65 0.02"]}, "spin_on_all_atoms_by_element": {"HSE06": {"Al": 0.23, "N": 0.16, "S": 0.07, "Sc": 0.54}, "DD-PBE0": {"Al": 0.23, "N": 0.16, "S": 0.08, "Sc": 0.53}, "r²SCAN": {"Al": 0.24, "N": 0.17, "S": 0.08, "Sc": 0.51}, "PBEsol": {"Al": 0.29, "N": 0.2, "S": 0.07, "Sc": 0.44}, "PBEsol on the mesh": {"Al": 0.29, "N": 0.18, "S": 0.08, "Sc": 0.46}}, "isotopes": {"⁴⁵Sc": {"I": "7/2", "γ/2π_MHz/T": 10.359, "Q_barn": -0.22, "natural_abundance_percent": 100.0, "tests_on_radicals": {"with pure d spin": {"all_electron_a_in_HSE06_MHz": -230, "VASP's_error_percent": {"HSE06": 3, "r²SCAN": -24, "PBEsol": 4}}, "with s-like spin": {"all_electron_a_in_HSE06_MHz": 1569, "VASP's_error_percent": {"HSE06": -4, "r²SCAN": 1, "PBEsol": -4}}, "VASP's_error_in_b_in_HSE06_percent": 13}}, "³³S": {"I": "3/2", "γ/2π_MHz/T": 3.272, "Q_barn": -0.0678, "natural_abundance_percent": 0.76, "tests_on_radicals": {"with s-like spin": {"all_electron_a_in_HSE06_MHz": 230, "VASP's_error_percent": {"HSE06": 1, "r²SCAN": -3, "PBEsol": 3}}, "with pure p spin": {"all_electron_a_in_HSE06_MHz": 34.3, "VASP's_error_percent": {"HSE06": -1, "r²SCAN": -18, "PBEsol": 18}}, "VASP's_error_in_b_in_HSE06_percent": 0}}, "²⁷Al": {"I": "5/2", "γ/2π_MHz/T": 11.103, "Q_barn": 0.1466, "natural_abundance_percent": 100.0, "tests_on_radicals": {"with s-like spin": {"all_electron_a_in_HSE06_MHz": 640, "VASP's_error_percent": {"HSE06": -1, "r²SCAN": -5, "PBEsol": 0}}, "with pure p spin": {"all_electron_a_in_HSE06_MHz": -118, "VASP's_error_percent": {"HSE06": 4, "r²SCAN": 11, "PBEsol": -4}}, "VASP's_error_in_b_in_HSE06_percent": 0}}, "¹⁴N": {"I": "1", "γ/2π_MHz/T": 3.078, "Q_barn": 0.02044, "natural_abundance_percent": 99.632, "tests_on_radicals": {"with s-like spin": {"all_electron_a_in_HSE06_MHz": 127, "VASP's_error_percent": {"HSE06": 2, "r²SCAN": 13, "PBEsol": 5}}, "with pure p spin": {"all_electron_a_in_HSE06_MHz": 26.2, "VASP's_error_percent": {"HSE06": 6, "r²SCAN": 67, "PBEsol": 22}}, "VASP's_error_in_b_in_HSE06_percent": 3}}}, "about_the_shells": "No symmetry was imposed on the runs. The approximate point group has those of the crystal's operations that keep the nearby atoms within 0.07 Å (0.2 Å in a flexible network, if its bonds match), and the main spins and their couplings within 15%, in HSE06 or on a mesh if one was run. Spins and tensors are averaged over it, since the supercell and its k-point often have less symmetry than the defect. Where they split like nuclei by more than that, the group found is too low. A shell is the nuclei of one element that lie about as far from the defect's middle and whose principal values match within about 5% of the largest, by symmetry or by chance. Its values are their mean, and its place, neighbours and axis are those of one of them. Only the defect's own atoms, those with the most spin and the most strongly coupled are given, and none that lies nearly as close to the defect's image in the next cell. The values are for one frozen structure, whose spin can be gathered on fewer atoms than ESR finds. A real centre that hops or tunnels between like distortions shows their average, and one on another of the host's sites may differ.", "approximate_point_group": "Cs", "shells": [{"nucleus": "⁴⁵Sc", "count": 1, "role": "the defect's own and the one with the most spin in HSE06", "place_Å": "0.00 0.05 -1.20", "neighbours": "4 N at 2.05 to 2.46 Å and 1 S at 2.39 Å", "spin_on_each_atom": {"HSE06": 0.535, "DD-PBE0": 0.533, "r²SCAN": 0.51, "PBEsol": 0.441, "PBEsol on the mesh": 0.457}, "spin_in_its_sphere_in_HSE06": {"s": 0.006, "p": 0.009, "d": 0.486}, "isotropic_a_MHz": {"r²SCAN": -35.6}, "core's_part_of_a_in_HSE06_MHz": -87.3, "axial_b_MHz": {"HSE06": -24.4, "DD-PBE0": -24.5, "r²SCAN": -22.7, "PBEsol": -20.4, "PBEsol on the mesh": -21.1}, "principal_values_in_HSE06_MHz": [-118, -52.8, -36.3], "axis_of_b_in_HSE06": "1.00 0.00 0.00", "quadrupole_coupling_eQVzz/h_MHz": {"HSE06": -21.4, "DD-PBE0": -21.5, "r²SCAN": -21.7, "PBEsol": -21.5, "PBEsol on the mesh": -21.4}, "η_in_HSE06": 0.27}, {"nucleus": "³³S", "count": 1, "role": "the defect's own", "place_Å": "0.00 -0.05 1.20", "from_the_nearest_atom_with_the_most_spin_Å": 2.39, "neighbours": "3 Al at 2.19 Å and 1 Sc at 2.39 Å", "spin_on_each_atom": {"HSE06": 0.075, "DD-PBE0": 0.076, "r²SCAN": 0.079, "PBEsol": 0.072, "PBEsol on the mesh": 0.076}, "spin_in_its_sphere_in_HSE06": {"s": -0.002, "p": -0.011, "d": 0.024}, "isotropic_a_MHz": {"HSE06": -12.0, "DD-PBE0": -11.8, "r²SCAN": -10.9, "PBEsol": -6.7, "PBEsol on the mesh": -8.8}, "axial_b_MHz": {"HSE06": -0.48, "DD-PBE0": -0.47, "r²SCAN": -0.54, "PBEsol": -0.35, "PBEsol on the mesh": -0.35}, "principal_values_in_HSE06_MHz": [-12.9, -11.6, -11.4], "axis_of_b_in_HSE06": "0.00 -0.22 0.98", "quadrupole_coupling_eQVzz/h_MHz": {"HSE06": 4.81, "DD-PBE0": 4.8, "r²SCAN": 4.54, "PBEsol": 4.11, "PBEsol on the mesh": 4.36}, "η_in_HSE06": 0.05}, {"nucleus": "²⁷Al", "count": 1, "place_Å": "0.00 -2.11 1.93", "from_the_nearest_atom_with_the_most_spin_Å": 3.8, "neighbours": "3 N at 1.85 to 1.87 Å and 1 S at 2.19 Å", "spin_on_each_atom": {"HSE06": 0.024, "DD-PBE0": 0.024, "r²SCAN": 0.027, "PBEsol": 0.024, "PBEsol on the mesh": 0.025}, "spin_in_its_sphere_in_HSE06": {"s": 0.006, "p": 0.008, "d": 0.002}, "isotropic_a_MHz": {"PBEsol": 65.7, "PBEsol on the mesh": 48.1}, "axial_b_MHz": {"HSE06": 3.41, "DD-PBE0": 3.42, "r²SCAN": 3.65, "PBEsol": 2.69, "PBEsol on the mesh": 3.59}, "principal_values_in_HSE06_MHz": [59.6, 49.4, 49.3], "axis_of_b_in_HSE06": "0.00 0.99 -0.16", "quadrupole_coupling_eQVzz/h_MHz": {"HSE06": 9.52, "DD-PBE0": 9.51, "r²SCAN": 8.99, "PBEsol": 9.52, "PBEsol on the mesh": 9.04}, "η_in_HSE06": 0.33}, {"nucleus": "²⁷Al", "count": 2, "caution": "Some of these results are doubtful; see the notes after them.", "place_Å": "1.78 0.99 1.93", "from_the_nearest_atom_with_the_most_spin_Å": 3.71, "neighbours": "3 N at 1.85 to 1.87 Å and 1 S at 2.19 Å", "spin_on_each_atom": {"HSE06": 0.009, "DD-PBE0": 0.009, "r²SCAN": 0.01, "PBEsol": 0.011, "PBEsol on the mesh": 0.011}, "spin_in_its_sphere_in_HSE06": {"s": 0.001, "p": 0.003}, "isotropic_a_MHz": {"HSE06": 9.05, "DD-PBE0": 9.1, "r²SCAN": 9.82, "PBEsol": 4.36, "PBEsol on the mesh": 8.83}, "axial_b_MHz": {"HSE06": 1.11, "DD-PBE0": 1.12, "r²SCAN": 1.25, "PBEsol": 1.32, "PBEsol on the mesh": 1.14}, "principal_values_in_HSE06_MHz": [11.3, 8.14, 7.73], "axis_of_b_in_HSE06": "0.98 0.11 0.19", "quadrupole_coupling_eQVzz/h_MHz": {"HSE06": 10.5, "DD-PBE0": 10.5, "r²SCAN": 9.96, "PBEsol": 10.1, "PBEsol on the mesh": 10.1}, "η_in_HSE06": 0.28, "notes_on_the_results": {"caution": ["Between the one k-point and the mesh, PBEsol differs by over a third in this shell's largest hyperfine coupling, so every method is rough there."]}}, {"nucleus": "²⁷Al", "count": 1, "caution": "Some of these results are doubtful; see the notes after them.", "place_Å": "0.00 -1.93 -3.19", "from_the_nearest_atom_with_the_most_spin_Å": 2.81, "neighbours": "4 N at 1.85 to 1.95 Å", "spin_on_each_atom": {"HSE06": 0.016, "DD-PBE0": 0.016, "r²SCAN": 0.014, "PBEsol": 0.018, "PBEsol on the mesh": 0.018}, "spin_in_its_sphere_in_HSE06": {"s": 0.001, "d": 0.005}, "isotropic_a_MHz": {"HSE06": 6.67, "DD-PBE0": 6.95, "r²SCAN": 5.5, "PBEsol": 4.95, "PBEsol on the mesh": 10.7}, "axial_b_MHz": {"HSE06": 0.6, "DD-PBE0": 0.59, "r²SCAN": 0.57, "PBEsol": 0.75, "PBEsol on the mesh": 0.76}, "principal_values_in_HSE06_MHz": [7.86, 6.44, 5.7], "axis_of_b_in_HSE06": "0.00 0.98 0.22", "quadrupole_coupling_eQVzz/h_MHz": {"HSE06": 3.44, "DD-PBE0": 3.44, "r²SCAN": 3.3, "PBEsol": 3.27, "PBEsol on the mesh": 3.21}, "η_in_HSE06": 0.3, "notes_on_the_results": {"caution": ["Between the one k-point and the mesh, PBEsol differs by over a third in this shell's largest hyperfine coupling, so every method is rough there."]}}, {"nucleus": "²⁷Al", "count": 2, "place_Å": "-1.58 2.66 -0.66", "from_the_nearest_atom_with_the_most_spin_Å": 3.1, "neighbours": "4 N at 1.84 to 1.91 Å", "spin_on_each_atom": {"HSE06": 0.035, "DD-PBE0": 0.035, "r²SCAN": 0.038, "PBEsol": 0.037, "PBEsol on the mesh": 0.036}, "spin_in_its_sphere_in_HSE06": {"p": 0.003, "d": 0.003}, "isotropic_a_MHz": {"PBEsol": 4.71, "PBEsol on the mesh": 2.56}, "axial_b_MHz": {"HSE06": 2.09, "DD-PBE0": 2.1, "r²SCAN": 2.29, "PBEsol": 2.28, "PBEsol on the mesh": 2.28}, "principal_values_in_HSE06_MHz": [4.01, -2.3, -2.2], "axis_of_b_in_HSE06": "0.79 -0.58 0.18", "quadrupole_coupling_eQVzz/h_MHz": {"HSE06": -3.9, "DD-PBE0": -3.9, "r²SCAN": -3.67, "PBEsol": -3.57, "PBEsol on the mesh": -3.61}, "η_in_HSE06": 0.97}, {"nucleus": "¹⁴N", "count": 1, "caution": "Some of these results are doubtful; see the notes after them.", "place_Å": "0.00 -1.88 3.78", "from_the_nearest_atom_with_the_most_spin_Å": 5.34, "neighbours": "4 Al at 1.87 to 1.91 Å", "spin_on_each_atom": {"HSE06": 0.004, "DD-PBE0": 0.004, "r²SCAN": 0.006, "PBEsol": 0.007, "PBEsol on the mesh": 0.005}, "spin_in_its_sphere_in_HSE06": {"s": 0.001, "p": 0.002}, "isotropic_a_MHz": {"HSE06": 3.67, "DD-PBE0": 3.67, "r²SCAN": 5.32, "PBEsol": 8.44, "PBEsol on the mesh": 3.86}, "core's_part_of_a_in_HSE06_MHz": -0.04, "axial_b_MHz": {"HSE06": 0.16, "DD-PBE0": 0.16, "r²SCAN": 0.18, "PBEsol": 0.14, "PBEsol on the mesh": 0.17}, "principal_values_in_HSE06_MHz": [3.99, 3.52, 3.5], "axis_of_b_in_HSE06": "0.00 -0.41 0.91", "quadrupole_coupling_eQVzz/h_MHz": {"HSE06": 0.36, "DD-PBE0": 0.36, "r²SCAN": 0.36, "PBEsol": 0.34, "PBEsol on the mesh": 0.32}, "η_in_HSE06": 0.89, "notes_on_the_results": {"caution": ["Between the one k-point and the mesh, PBEsol differs by over a third in this shell's largest hyperfine coupling, so every method is rough there."]}}, {"nucleus": "¹⁴N", "count": 1, "place_Å": "0.00 -2.09 -1.34", "from_the_nearest_atom_with_the_most_spin_Å": 2.14, "neighbours": "3 Al at 1.83 to 1.85 Å and 1 Sc at 2.14 Å", "spin_on_each_atom": {"HSE06": 0.033, "DD-PBE0": 0.034, "r²SCAN": 0.033, "PBEsol": 0.032, "PBEsol on the mesh": 0.033}, "spin_in_its_sphere_in_HSE06": {"p": 0.006}, "isotropic_a_MHz": {"HSE06": -1.31, "DD-PBE0": -1.27, "r²SCAN": 0.54, "PBEsol": 0.08, "PBEsol on the mesh": -1.35}, "core's_part_of_a_in_HSE06_MHz": -0.56, "axial_b_MHz": {"HSE06": 1.23, "DD-PBE0": 1.24, "r²SCAN": 1.16, "PBEsol": 1.14, "PBEsol on the mesh": 1.14}, "principal_values_in_HSE06_MHz": [-2.55, -2.53, 1.16], "axis_of_b_in_HSE06": "0.00 -0.20 0.98", "quadrupole_coupling_eQVzz/h_MHz": {"HSE06": -0.82, "DD-PBE0": -0.82, "r²SCAN": -0.78, "PBEsol": -0.7, "PBEsol on the mesh": -0.74}, "η_in_HSE06": 0.24}], "agreement_between_methods": {"about": "Each is against HSE06. The overlap is 1 − Σ|s − s′|/Σ(|s| + |s′|) over all atoms, and is 1 where their spins are the same. The counts and the mean are over the shells above that have a principal value of 5 MHz or more in HSE06, and the mean is of the changes' sizes, in the principal value whose axis lies nearest to that of HSE06's largest. DD-PBE0 has nearly HSE06's share of exact exchange in this host, so their agreement is little test.", "DD-PBE0": {"overlap_of_the_atoms'_spins": 1.0, "shells_with_the_same_sign_of_a": "5 of 5", "same_strongest_shell": true, "mean_change_in_the_largest_principal_value_percent": 2}, "r²SCAN": {"overlap_of_the_atoms'_spins": 0.96, "shells_with_the_same_sign_of_a": "5 of 5", "same_strongest_shell": true, "mean_change_in_the_largest_principal_value_percent": 16}, "PBEsol": {"overlap_of_the_atoms'_spins": 0.9, "shells_with_the_same_sign_of_a": "5 of 5", "same_strongest_shell": true, "mean_change_in_the_largest_principal_value_percent": 30}}, "host_crystal": {"space_group": "P6_3mc", "primitive_cell_Å": ["3.1071 0.0000 0.0000", "-1.5536 2.6908 0.0000", "0.0000 0.0000 4.9789"], "supercell_matrix": [[-4, 0, 0], [1, -2, 2], [2, 5, 0]], "nearest_image_Å": 12.4}, "run_times": ["a rough start in PBEsol or PBEsol+U, an HSE06 relaxation, and the couplings in HSE06 and then in the three other methods, and in PBEsol on a mesh, in VASP (160 atoms): 3,254 s on 16 vCPUs (AMD EPYC)."]}